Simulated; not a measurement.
{"formula": "C13H17N3O4", "space_group": "P-1", "property": "Bader charges", "method": {"name": "r²SCAN+rVV10, with Bader's analysis of the density", "program": "our DFT code", "known_error": "In our tests on over 100 crystals, our DFT code's and VASP's mean charges of an element differed by 0.01 e in the median, and by about 0.3 e at most, in perchlorates, where our DFT code's match a calculation with all the electrons."}, "notes": ["Sites are numbered by element in the order of the structure's list, and are given only where an element's atoms differ by 0.05 e or more.", "A Bader charge is not an oxidation state: in a salt it's usually smaller, and in an alloy it also counts how the atoms share the space.", "Our own script averages the atoms' charges, and gives any maximum of the density on a bond between two like atoms of a non-metal or metalloid to those atoms."], "caution": "The crystal's structure or ground state is in some doubt; see the notes after the results.", "values": {"mean_charges_e": {"C": 0.32, "H": 0.08, "O": -0.85, "N": -0.71}, "charges_of_unlike_sites_e": {"C1": 0.64, "C2": -0.01, "C3": 0.37, "C4": 0.29, "C5": -0.03, "C6": -0.01, "C7": 0.51, "C8": 0.49, "C9": 0.34, "C10": 0.36, "C11": 0.91, "C12": -0.05, "C13": 0.34, "H1": 0.01, "H2": 0.01, "H3": 0.05, "H4": 0.05, "H5": 0.16, "H6": 0.15, "H7": 0.02, "H8": 0.04, "H9": 0.03, "H10": 0.04, "H11": 0.07, "H12": 0.54, "H13": 0.13, "H14": 0.06, "H15": 0.01, "H16": -0.01, "H17": 0.0, "O1": -0.52, "O2": -1.12, "O3": -1.23, "O4": -0.55, "N1": -1.32, "N2": -1.09, "N3": 0.28}, "mean_basin_volumes_Å3": {"C": 8.5, "H": 6.2, "O": 15.7, "N": 10.8}}, "structure": {"cell": {"a": 5.181, "b": 10.723, "c": 12.015, "alpha": 100, "beta": 99.22, "gamma": 102.85}, "sites": [["C", "2i", 0.0074, 0.1847, 0.4415], ["C", "2i", 0.0406, 0.7226, 0.4697], ["C", "2i", 0.0824, 0.0277, 0.6856], ["C", "2i", 0.1078, 0.4938, 0.6522], ["C", "2i", 0.1124, 0.5328, 0.2923], ["C", "2i", 0.1445, 0.4003, 0.5654], ["C", "2i", 0.1702, 0.3625, 0.9677], ["C", "2i", 0.195, 0.2198, 0.0917], ["C", "2i", 0.2633, 0.2744, 0.8784], ["C", "2i", 0.2689, 0.0504, 0.8034], ["C", "2i", 0.2747, 0.7533, 0.4167], ["C", "2i", 0.2942, 0.6527, 0.3251], ["C", "2i", 0.2982, 0.1313, 1.007], ["H", "2i", -0.0271, 0.1893, 0.0749], ["H", "2i", 0.0523, 0.6645, 0.048], ["H", "2i", 0.1278, 0.0083, 0.3077], ["H", "2i", 0.1031, 0.1188, 0.6553], ["H", "2i", 0.1352, 0.4579, 0.2241], ["H", "2i", 0.185, 0.2128, 0.4052], ["H", "2i", 0.1713, 0.2831, 0.7926], ["H", "2i", 0.241, 0.4648, 0.9623], ["H", "2i", 0.2366, 0.0304, 0.0175], ["H", "2i", 0.2523, 0.9564, 0.8289], ["H", "2i", 0.2756, 0.2172, 0.1805], ["H", "2i", 0.3115, 0.9624, 0.5634], ["H", "2i", 0.3136, 0.4229, 0.5232], ["H", "2i", 0.464, 0.6746, 0.2836], ["H", "2i", 0.482, 0.0881, 0.7973], ["H", "2i", 0.4857, 0.309, 0.8902], ["H", "2i", 0.5218, 0.1625, 0.0264], ["O", "2i", 0.2322, 0.7084, 0.7493], ["O", "2i", 0.2776, 0.3527, 0.0814], ["O", "2i", 0.4485, 0.862, 0.4494], ["O", "2i", 0.4873, 0.643, 0.637], ["N", "2i", 0.1445, 0.9339, 0.5982], ["N", "2i", 0.1862, 0.1382, 0.8894], ["N", "2i", 0.2865, 0.6217, 0.6819]], "relaxed_in": "r²SCAN+rVV10", "starting_structure": "a measured one from the Crystallography Open Database"}, "ground_state": {"method": "r²SCAN+rVV10", "program": "our DFT code", "energy_above_hull_meV_per_atom": 290, "magnetic_order": "none"}, "notes_on_the_results": {"notes": ["The remaining notes are on the crystal's structure and ground state.", "Its volume ends 7% smaller than in the measured structure from which it began. The calculation leaves out thermal and zero-point expansion.", "In our tests on crystals of molecules, so narrow a gap in r²SCAN+rVV10 was typically 25 to 40% narrower than HSE06's, which may itself be too narrow."]}, "run_times": {"this_property": ["Our DFT code, r²SCAN+rVV10 single point with Bader charges (74 atoms, 72 k-points): 98 s on 16 vCPUs (Intel Xeon)."]}}